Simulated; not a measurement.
{"series": "Knocking Si, kicked with any ligands of its own, off β-Si₃N₄(0001) with 6.0 NH₂ and 6.0 NH per nm², along the normal, after a modification (NH₂ replaced by Cl)", "what_changes": "the coverage, and with it the site", "about": "These values are gathered from the members' own records, and the series may have further members that aren't given here. A pair of members is compared in the methods that have both. The methods disagree on it if two put it in opposite orders, each by more than any stated margin, and it's otherwise too close to tell if one is within that margin. Signs are counted likewise. A percentage is null where the mean size is within the margin. Agreement between methods doesn't show that they're right.", "quantities": [{"quantity": "the least kick that takes it off, in eV", "methods_and_checks": ["Molecular dynamics in r²SCAN in VASP, on few k-points, with each threshold found to within 3%. Where surfaces are compared, each has one site, chosen for its few bonds to the host, and beside a foreign atom if any is. It needn't be the easiest site. A group's atoms all get the same velocity, and the threshold for a recoil of just one of them could be quite different. A sample was searched again in other functionals. Three thresholds in r²SCAN were checked against electron-beam damage. A threshold's largest part is the energy to free an atom, which was checked by 24 elements' cohesive energies, without zero-point or spin–orbit terms. In r²SCAN those are a mean of 0.36 eV (6%) off, and the differences between elements 0.51 eV (25%), of which 94% have the right sign. The three thresholds meet the marks that were set beforehand, and those differences miss theirs, of 20%. Neither check has a surface of this sort, so it's unchecked."], "members": [{"member": "none: Si(NH₂) from atom 84, with 3 bonds to N", "note": "After a weaker kick it comes back while moving fast sideways, and might then bounce off.", "r²SCAN": 21.5}, {"member": "1 in the cell, or 0.7 per nm²: SiCl from atom 104, with 3 bonds to N", "note": "Si leaves. A weaker kick tears the group apart, so this doesn't show how strongly its leading atom is held. Its own record lists doubts.", "r²SCAN": 36.4}]}, {"quantity": "the frozen removal energy, in eV", "methods_and_checks": ["In VASP, on few k-points. The energy to take the kicked atoms far away with every atom frozen, theirs and the slab's, as single points on the r²SCAN structure. The slab and the free atoms are each neutral, and each the lowest that a few starting spins led to. The other methods start from r²SCAN's electronic states, and only rVV10 has long-range dispersion. Nothing relaxes, so it's more than a desorption energy. It can't be measured."], "members": [{"member": "none: Si(NH₂) from atom 84, with 3 bonds to N", "r²SCAN": 12.71, "r²SCAN+rVV10": 13.03, "PBEsol": 12.95, "RPBE": 11.32, "HSE06": 12.89}, {"member": "1 in the cell, or 0.7 per nm²: SiCl from atom 104, with 3 bonds to N", "note": "Its own record lists doubts.", "r²SCAN": 12.78, "r²SCAN+rVV10": 13.1, "PBEsol": 13.01, "RPBE": 11.39, "HSE06": 12.93}], "agreement": {"margin": 0.1, "all methods": {"on_each_member's_sign": {"agree": 2, "disagree": 0}, "on_each_pair's_order": {"agree": 0, "disagree": 0, "too_close_to_tell": 1}}, "r²SCAN+rVV10 against r²SCAN": {"on_each_member's_sign": {"agree": 2, "disagree": 0}, "on_each_pair's_order": {"agree": 0, "disagree": 0, "too_close_to_tell": 1}, "mean_difference": 0.32, "mean_absolute_difference_as_percent_of_the_mean_size": 2.5, "mean_absolute_difference_in_changes_between_members_as_percent_of_their_mean_size": null}, "PBEsol against r²SCAN": {"on_each_member's_sign": {"agree": 2, "disagree": 0}, "on_each_pair's_order": {"agree": 0, "disagree": 0, "too_close_to_tell": 1}, "mean_difference": 0.235, "mean_absolute_difference_as_percent_of_the_mean_size": 1.8, "mean_absolute_difference_in_changes_between_members_as_percent_of_their_mean_size": null}, "RPBE against r²SCAN": {"on_each_member's_sign": {"agree": 2, "disagree": 0}, "on_each_pair's_order": {"agree": 0, "disagree": 0, "too_close_to_tell": 1}, "mean_difference": -1.39, "mean_absolute_difference_as_percent_of_the_mean_size": 10.9, "mean_absolute_difference_in_changes_between_members_as_percent_of_their_mean_size": null}, "HSE06 against r²SCAN": {"on_each_member's_sign": {"agree": 2, "disagree": 0}, "on_each_pair's_order": {"agree": 0, "disagree": 0, "too_close_to_tell": 1}, "mean_difference": 0.165, "mean_absolute_difference_as_percent_of_the_mean_size": 1.3, "mean_absolute_difference_in_changes_between_members_as_percent_of_their_mean_size": null}}}]}